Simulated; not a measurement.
{"formula": "SnSe", "space_group": "Pnma", "property": "lattice thermal conductivity", "of": {"temperature_K": 300}, "method": {"name": "the phonons' Boltzmann equation with three-phonon, four-phonon and isotope scattering, and wave-like tunnelling between branches, on forces from r²SCAN+rVV10", "program": "The DFT code, phono3py 4.13 and FourPhonon 1.3, with our own scripts for the force constants", "known_error": "In our test of r²SCAN+rVV10 near 300 K on 14 crystals of layers or chains, and none of molecules, it was typically a factor of 1.4 from the measured value, and mostly too high."}, "notes": ["The conductivity is a mean over directions, for the perfect lattice as it is at 0 K, whether or not that survives to this temperature.", "The force constants were fitted to the forces in 140 randomly displaced supercells, with Born charges found by perturbation theory with r²SCAN.", "Across weak bonds the value is the least sure: in three layered crystals, other random supercells moved it by 11 to 24%, and the ratio of the best direction to the worst by up to 37%.", "The strongest bonds set the cubic forces' share, which says little of a loosely held atom.", "The carriers' medians are weighted by the heat that each mode carries, and that of the free path needn't be the product of the other two. These medians follow whichever modes still carry the heat, so more scattering can raise them.", "The carriers' speed along a direction is only its part that way, and the figures that name no direction are of the mean.", "Branches are counted from the lowest at each wavevector.", "The phonons' mesh has 1,275 wavevectors, and a listed mode's share of the heat is that of all its equivalent wavevectors together. The modes nearest Γ also stand for the longer waves that the mesh misses, so their shares, and those of the lowest frequencies, depend on the mesh. The four-phonon rates are sampled at random, so the lifetime and share of a mode that is scattered mostly that way can be far off.", "Tunnelling between branches is in the conductivity, and is left out of the shares of the heat and of the medians.", "Wavevectors q are in the reciprocal axes of the conventional cell.", "The values leave out spin–orbit coupling."], "caution": "The crystal's structure or ground state is in some doubt; see the notes after the results.", "values": {"conductivity_W_per_m_K": 1.8, "conductivity_by_axis_W_per_m_K": {"a": 0.96, "b": 3.0, "c": 1.4}, "isotopically_pure_conductivity_W_per_m_K": 1.8, "conductivity_in_100_nm_grains_W_per_m_K": 1.4, "conductivity_by_axis_within_one_100_nm_grain_W_per_m_K": {"a": 0.72, "b": 2.4, "c": 1.1}, "frequency_below_which_heat_is_carried_in_100_nm_grains_cm-1": {"50%": 45, "90%": 139}, "percent_of_heat_by_the_lowest_three_branches_in_100_nm_grains": 46, "lattice_thermal_diffusivity_mm2_per_s": 1.2, "isochoric_heat_capacity_MJ_per_m3_K": 1.48, "heat_carriers": {"median_free_path_nm": 14, "median_speed_km_per_s": 1.4, "median_lifetime_ps": 9.6, "percent_of_heat_capacity_that_carries_half_the_heat": 2.7}, "heat_carriers_along_the_best_direction": {"median_speed_km_per_s": 1.2, "median_lifetime_ps": 9.2, "percent_of_heat_capacity_that_carries_half_the_heat": 2.5}, "heat_carriers_along_the_worst_direction": {"median_speed_km_per_s": 1.1, "median_lifetime_ps": 14, "percent_of_heat_capacity_that_carries_half_the_heat": 0.41}, "frequency_below_which_heat_is_carried_cm-1": {"50%": 39, "90%": 129}, "percent_of_heat_by_frequency_cm-1": {"0 to 20": 20, "20 to 40": 30, "40 to 60": 22, "60 to 80": 13, "80 to 100": 3, "100 to 120": 0, "120 to 140": 2, "140 to 160": 4, "over 160": 4}, "percent_of_heat_by_branch": {"1": 21, "2": 18, "3": 15, "4": 5, "5": 8, "6": 7, "7 to 24": 27}, "modes_that_carry_the_most_heat": [{"branch": 3, "at": "q = (0, 1/17, 0)", "equivalent_wavevectors": 2, "frequency_cm-1": 16, "speed_km_per_s": 3.4, "lifetime_ps": 66, "percent_of_heat": 2.2}, {"branch": 3, "at": "q = (0, 0, 1/15)", "equivalent_wavevectors": 2, "frequency_cm-1": 12, "speed_km_per_s": 2.4, "lifetime_ps": 84, "percent_of_heat": 1.5}, {"branch": 3, "at": "q = (1/5, 1/17, 1/15)", "equivalent_wavevectors": 8, "frequency_cm-1": 28, "speed_km_per_s": 2.9, "lifetime_ps": 18, "percent_of_heat": 1.5}, {"branch": 2, "at": "q = (0, 1/17, 0)", "equivalent_wavevectors": 2, "frequency_cm-1": 11, "speed_km_per_s": 2.4, "lifetime_ps": 92, "percent_of_heat": 1.5}, {"branch": 3, "at": "q = (0, 1/17, 1/15)", "equivalent_wavevectors": 4, "frequency_cm-1": 24, "speed_km_per_s": 3.4, "lifetime_ps": 24, "percent_of_heat": 1.5}, {"branch": 3, "at": "q = (1/5, 0, 0)", "equivalent_wavevectors": 2, "frequency_cm-1": 17, "speed_km_per_s": 2.8, "lifetime_ps": 35, "percent_of_heat": 1.1}, {"branch": 1, "at": "q = (1/5, 1/17, 1/15)", "equivalent_wavevectors": 8, "frequency_cm-1": 12, "speed_km_per_s": 1.7, "lifetime_ps": 35, "percent_of_heat": 1.1}, {"branch": 2, "at": "q = (0, 0, 1/15)", "equivalent_wavevectors": 2, "frequency_cm-1": 11, "speed_km_per_s": 2.2, "lifetime_ps": 67, "percent_of_heat": 1.1}], "heat_capacity_weighted_anharmonic_linewidth_percent_of_frequency": 1.7, "cubic_forces_at_classical_thermal_displacements_percent_of_harmonic": 22, "four_phonon_percent_of_heat_carrying_phonons_scattering": 15, "tunnelling_percent_of_conductivity": 4}, "measured": ["Measured: thermal conductivity 1 W/(m K) (polycrystal, 300 K, total).", "Measured: thermal conductivity 1.8 W/(m K) (Pnma, single crystal, 298 K, lattice part, near-stoichiometric crystal).", "Measured: thermal conductivity 1.7 W/(m K) (along c, 300 K, PPMS thermal transport option and laser flash).", "Measured: thermal conductivity 0.02 W/(cm K) (orthorhombic distorted rock salt, 300 K).", "Measured: thermal conductivity 1.9 W/(m K) (single crystal, along c, 300 K, total).", "Measured: thermal conductivity 1 W/(m K) (polycrystal, 95% dense, 295 K, laser flash)."], "structure": {"cell": {"a": 11.528, "b": 4.121, "c": 4.577}, "sites": [["Sn", "4c", 0.1179, 0.25, 0.1162], ["Se", "4c", 0.3536, 0.25, 0.0145]], "relaxed_in": "r²SCAN+rVV10", "starting_structure": "a calculated one from the Open Quantum Materials Database"}, "ground_state": {"method": "r²SCAN+rVV10", "program": "dft", "energy_above_hull_meV_per_atom": 0, "magnetic_order": "none"}, "notes_on_the_results": {"notes": ["The conductivity would be 21% higher without four-phonon scattering, and 3% lower in the relaxation-time approximation.", "Our own correction for the longest sound waves, which phono3py's mesh samples poorly, gives 8% of the conductivity.", "The grains' walls are taken to scatter every phonon. The conductivity in grains includes 0.07 W/(m K) of tunnelling, which was calculated again with the walls' scattering added to the modes' widths. The values by axis within one grain include tunnelling.", "Tunnelling isn't calculated again for the mean values without four-phonon scattering and with one isotope of each element, but is held at 0.07 W/(m K).", "By the fitted force constants, the lowest optical mode at Γ is 35 cm⁻¹, moving the atoms mostly along c, with 70% of its kinetic energy on Sn and 30% on Se; and the lowest mode of the waves that double the cell, at q = (1/2, 0, 0), is 24 cm⁻¹, moving the atoms mostly along b, with 62% of its kinetic energy on Sn and 38% on Se. Under 40 cm⁻¹ the fit can be off by tens of cm⁻¹, and can hide a weak instability. A mode can be low because its atoms are heavy, so these shares needn't show which atom is held most loosely.", "A separate calculation of its harmonic spectrum, by frozen waves, found no imaginary mode at its own wavevectors.", "The remaining notes are on the crystal's structure and ground state.", "The crystal's relaxation began in space group Pmc2_1 with 8 atoms in the primitive cell, and ended within 0.03 Å of the higher symmetry of space group Pnma.", "At its size, the gap in r²SCAN+rVV10 is typically 20 to 40% too narrow, by our tests, and can be under half the real one."]}, "run_times": {"this_property": ["Drawing of randomly displaced supercells: 1 s on 4 vCPUs (AMD EPYC).", "r²SCAN+rVV10 single point, 144 runs: from 7 s (24 atoms, 24 k-points) to 36 s (40 atoms, 24 k-points) on 16 vCPUs, summing to 48 min.", "r²SCAN DFPT permittivity and Born charges with their ground state (8 atoms, 100 k-points, 440-point k-mesh for the density and further k-points of its own for the field's response): 76 s on 16 vCPUs (AMD EPYC).", "phono3py and FourPhonon, phonon Boltzmann transport with three-phonon scattering and randomly sampled four-phonon processes, after a fit of force constants to given forces (8 atoms, 1,275 three-phonon q-points): 3.2 min on 16 vCPUs (AMD EPYC).", "Together these used 14 vCPU-hours."]}}